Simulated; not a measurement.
{"material": "amorphous B₅₅Ge₂₃P₂₂ oxide", "family": "silicate glasses and oxynitrides", "design": {"base": "B", "second": "Ge", "second_percent": 23, "third": "P", "third_percent": 22, "fourth": null, "fourth_percent": 0, "nitrogen": 0}, "nominal_atomic_percent": {"B": 19.4, "Ge": 8.11, "O": 64.73, "P": 7.76}, "method": "One cell of this glass, which learned potentials quenched from the melt and DFT then relaxed. One cell's values scatter about the glass's. Springs kept the hot anions from pairing. So fast a quench leaves more disorder than a real glass has, and the composition may really crystallise or unmix. VASP then calculated the cells in r²SCAN+rVV10 at one k-point, without spin. A cell counts as relaxed if no force is over 0.15 eV/Å. A learned potential proposes how the ions follow a strain or a field, and directions in which it slides are pinned. That can leave one cell's modulus a fifth too high. The moduli are Voigt's averages, an upper bound. Neighbours are counted within 1.32 times the cation's usual distance to its three nearest anions, and their means are over the cations. The mean bond length averages each kind of bond's median. The formation energy is from the elements' crystals and molecules, whose runs had their own cutoff and k-meshes, with no correction. The electrons' responses are plain r²SCAN's. The spectrum is of independent electrons on a finer mesh, with the empty bands raised by HSE06's shift. Tauc's line is fitted where α is 30,000 to 200,000 per cm, and no gap is given where it ends well below the cells' lowest transitions. The index is at 633 nm, from ε∞ in a finite field, with that spectrum's dispersion.", "check_against_measurements": {"summary": "Against measurements on dense films and bulk glasses of oxides and oxynitrides, this method's mean error, and its root-mean-square error in a change, were: density 1% low and 5% (45 cases); Young's modulus 18% low and 21% (29 cases); index 1% high and 3% (34 cases); dielectric constant κ 3% low and 37% (76 cases); Tauc gap 13% low and 23% (31 cases, and 1 with no value). Over amorphous materials of all sorts, they were 1% high and 2% for 50 bond lengths, and 1% high and 13% for 53 coordination numbers. No formation energy or thermal conductivity was compared.", "properties": {"density": {"bar": "met", "least_change_taken_as_resolved": "12%"}, "Young's modulus": {"bar": "missed, with an error in a change of 21% (23% among films), against a bar of 11% and 64% for predicting no change", "least_change_taken_as_resolved": "26%"}, "refractive index": {"bar": "missed, with an error in a change of 4.1% among films, against a bar of 3.5% and 19% for predicting no change", "least_change_taken_as_resolved": "7%"}, "dielectric constant κ": {"bar": "missed, with an error in a change of 37% (45% among films), against a bar of 15% and 90% for predicting no change", "least_change_taken_as_resolved": "57%"}, "Tauc gap": {"bar": "missed, with an error in a change of 23%, against a bar of 9% and 39% for predicting no change", "least_change_taken_as_resolved": "26%"}, "mean bond length": {"bar": "missed, with an error in a change of 2.7% among films, against a bar of 2% and 22% for predicting no change", "least_change_taken_as_resolved": "4%"}, "mean coordination number": {"bar": "missed, with an error in a change of 13% (15% among films), against a bar of 10% and 69% for predicting no change", "least_change_taken_as_resolved": "17%"}}}, "atoms_in_the_cell": {"B": 20, "Ge": 8, "O": 66, "P": 8}, "density_g_per_cm3": 2.387, "mean_coordination": 3.556, "mean_bond_length_angstrom": 1.511, "formation_energy_ev_per_atom": -2.241, "failures": ["It gave no elastic constants. They came out unstable, which this method's noise can cause."], "structure_from_the_learned_potential": {"cubic_cell_side_angstrom": 11.377, "positions_angstrom": {"B": [[10.689, 1.58, 3.976], [9.013, 4.172, 9.172], [6.939, 6.519, 2.107], [9.41, 10.585, 7.766], [8.355, 0.033, 9.751], [3.031, 9.116, 7.388], [3.938, 9.544, 3.428], [1.481, 7.539, 6.286], [11.278, 3.065, 9.002], [7.397, 2.563, 7.734], [8.567, 5.827, 6.255], [11.275, 8.204, 3.019], [8.124, 9.762, 0.172], [1.836, 2.876, 10.723], [7.546, 5.168, 4.084], [3.207, 3.843, 1.14], [2.673, 0.336, 7.16], [3.739, 8.041, 11.168], [2.422, 0.591, 0.329], [7.282, 2.079, 11.041]], "Ge": [[8.87, 3.302, 5.471], [1.919, 9.351, 1.617], [5.29, 0.665, 7.698], [7.718, 8.274, 7.39], [7.57, 4.863, 11.341], [6.064, 10.017, 5.237], [5.182, 9.174, 9.031], [6.142, 10.642, 2.247]], "O": [[7.064, 10.325, 0.819], [4.406, 9.068, 10.614], [10.688, 11.026, 7.438], [3.847, 0.651, 0.239], [10.365, 4.048, 9.205], [0.297, 8.84, 1.821], [7.927, 6.056, 1.141], [2.705, 3.798, 11.212], [2.367, 2.936, 4.649], [9.377, 4.713, 6.395], [9.139, 10.582, 5.254], [4.472, 9.487, 4.676], [2.309, 1.213, 3.201], [0.18, 7.114, 5.953], [4.236, 2.824, 1.463], [1.692, 1.662, 11.367], [8.159, 3.297, 8.595], [3.692, 1.302, 7.484], [8.081, 3.903, 4.025], [4.455, 1.267, 4.639], [5.642, 6.852, 1.43], [1.579, 0.404, 8.098], [8.478, 5.212, 9.92], [8.506, 10.183, 10.342], [9.114, 9.284, 7.606], [0.786, 7.17, 3.453], [7.683, 2.451, 6.409], [4.665, 9.742, 2.26], [6.848, 10.669, 3.806], [11.029, 2.034, 8.116], [1.817, 8.515, 7.116], [5.865, 1.945, 11.052], [10.682, 0.276, 3.531], [7.811, 6.019, 5.13], [4.148, 6.723, 10.848], [5.455, 10.891, 9.032], [6.269, 2.007, 8.245], [6.163, 11.25, 6.419], [0.576, 4.896, 4.54], [7.456, 7.874, 2.631], [8.463, 6.693, 7.294], [3.818, 5.136, 1.431], [8.849, 8.698, 0.706], [3.275, 10.411, 7.154], [0.153, 2.475, 3.252], [7.845, 3.155, 0.276], [9.982, 2.045, 5.0], [5.766, 4.903, 11.189], [6.702, 5.587, 3.122], [2.725, 8.127, 0.661], [2.063, 3.636, 2.156], [9.941, 7.54, 2.739], [2.154, 0.65, 5.722], [1.844, 10.847, 0.75], [9.07, 9.869, 2.811], [8.037, 1.122, 10.51], [6.679, 8.289, 8.823], [1.096, 3.174, 9.639], [4.017, 8.371, 7.98], [11.147, 0.211, 9.874], [8.585, 0.13, 8.416], [6.802, 8.6, 5.931], [11.05, 9.23, 4.122], [2.289, 6.768, 5.426], [5.695, 0.961, 1.942], [2.599, 9.412, 3.247]], "P": [[3.01, 1.398, 4.709], [4.891, 1.62, 0.818], [4.836, 5.879, 0.566], [0.89, 6.308, 4.731], [1.67, 2.688, 3.247], [9.977, 10.325, 4.096], [8.824, 8.421, 2.231], [0.1, 0.533, 8.483]]}}, "structure_relaxed_by_dft": {"cubic_cell_side_angstrom": 11.348, "positions_angstrom": {"B": [[10.676, 1.554, 4.001], [8.975, 4.168, 9.145], [6.907, 6.518, 2.097], [9.381, 10.584, 7.7], [8.323, 0.034, 9.701], [3.019, 9.097, 7.384], [3.92, 9.514, 3.459], [1.489, 7.512, 6.262], [11.254, 3.102, 8.965], [7.358, 2.565, 7.713], [8.569, 5.81, 6.244], [11.237, 8.162, 3.029], [8.103, 9.721, 0.149], [1.828, 2.884, 10.698], [7.525, 5.167, 4.068], [3.205, 3.834, 1.156], [2.661, 0.35, 7.125], [3.723, 8.033, 11.167], [2.384, 0.601, 0.339], [7.25, 2.076, 11.0]], "Ge": [[8.819, 3.281, 5.451], [1.917, 9.345, 1.652], [5.276, 0.671, 7.693], [7.727, 8.258, 7.376], [7.535, 4.857, 11.304], [6.07, 9.992, 5.232], [5.172, 9.165, 9.028], [6.114, 10.575, 2.228]], "O": [[7.016, 10.241, 0.788], [4.409, 9.052, 10.619], [10.651, 11.064, 7.36], [3.81, 0.662, 0.243], [10.33, 4.059, 9.243], [0.293, 8.828, 1.853], [7.902, 6.046, 1.135], [2.706, 3.795, 11.193], [2.458, 2.894, 4.629], [9.367, 4.678, 6.381], [9.092, 10.542, 5.251], [4.472, 9.444, 4.698], [2.316, 1.194, 3.17], [0.202, 7.02, 5.933], [4.233, 2.812, 1.477], [1.656, 1.676, 0.0], [8.182, 3.256, 8.549], [3.686, 1.323, 7.426], [8.045, 3.889, 4.0], [4.472, 1.142, 4.591], [5.617, 6.852, 1.412], [1.556, 0.463, 8.043], [8.382, 5.215, 9.847], [8.494, 10.158, 10.297], [9.128, 9.268, 7.575], [0.771, 7.111, 3.442], [7.591, 2.469, 6.371], [4.626, 9.693, 2.267], [6.835, 10.64, 3.784], [11.004, 2.105, 8.028], [1.811, 8.501, 7.077], [5.83, 1.954, 11.026], [10.686, 0.243, 3.563], [7.825, 6.016, 5.11], [4.112, 6.706, 10.829], [5.422, 10.89, 9.049], [6.236, 2.021, 8.252], [6.18, 11.199, 6.447], [0.706, 4.834, 4.523], [7.427, 7.882, 2.608], [8.469, 6.673, 7.288], [3.81, 5.127, 1.45], [8.853, 8.679, 0.7], [3.265, 10.398, 7.175], [0.185, 2.454, 3.306], [7.829, 3.152, 0.259], [9.934, 2.021, 4.997], [5.727, 4.884, 11.167], [6.668, 5.594, 3.116], [2.722, 8.112, 0.708], [2.061, 3.616, 2.162], [9.901, 7.505, 2.732], [2.158, 0.61, 5.67], [1.803, 10.826, 0.76], [9.058, 9.843, 2.81], [7.983, 1.111, 10.461], [6.68, 8.295, 8.809], [1.106, 3.173, 9.597], [4.002, 8.352, 7.985], [11.076, 0.294, 9.785], [8.537, 0.135, 8.358], [6.806, 8.563, 5.915], [10.991, 9.162, 4.158], [2.32, 6.773, 5.381], [5.683, 0.93, 1.916], [2.57, 9.429, 3.293]], "P": [[3.037, 1.332, 4.664], [4.871, 1.609, 0.818], [4.809, 5.87, 0.567], [0.942, 6.259, 4.711], [1.691, 2.678, 3.259], [9.947, 10.28, 4.108], [8.804, 8.402, 2.22], [0.08, 0.604, 8.398]]}}, "run_times": ["melt and quench on the learned potential PET-MAD-S 1.6 (with VASP's single points, to correct its pressure), 6 runs (97 to 102 atoms): 5,981 to 10,364 s each on 4 vCPUs (AMD EPYC).", "r²SCAN+rVV10 relaxation in VASP, 6 runs (97 to 102 atoms): 617 to 793 s each on 16 vCPUs (AMD EPYC, Intel Xeon).", "r²SCAN response to a field in VASP, 4 runs (99 to 102 atoms): 956 to 2,365 s each on 16 vCPUs (AMD EPYC, Intel Xeon).", "r²SCAN response to a field in VASP (again, by damped steps, as the Born charges had missed their sum rule), 2 runs (99 to 102 atoms): 1,009 to 2,531 s each on 16 vCPUs (AMD EPYC, Intel Xeon).", "r²SCAN+rVV10 force constants in VASP, 4 runs (99 to 102 atoms): 954 to 1,772 s each on 16 vCPUs (AMD EPYC, Intel Xeon).", "r²SCAN+rVV10 elastic constants in VASP, 4 runs (97 to 102 atoms): 1,712 to 2,272 s each on 16 vCPUs (AMD EPYC).", "HSE06 levels in VASP, 4 runs (99 to 102 atoms): 181 to 238 s each on 16 vCPUs (AMD EPYC).", "r²SCAN optical spectrum in VASP, 4 runs (99 to 102 atoms): 551 to 906 s each on 16 vCPUs (AMD EPYC, Intel Xeon).", "r²SCAN+rVV10 elastic constants in VASP, with no result, 2 runs: 1,941 to 3,037 s each on 16 vCPUs (AMD EPYC)."]}